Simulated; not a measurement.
{"formula": "CaY2Se4", "space_group": "Imma", "property": "electronic permittivity and Born charges", "method": {"name": "HSE06 perturbation theory, with the ions held, on the structure from r²SCAN+rVV10", "program": "dft", "known_error": "In our tests of HSE06 on 19 crystals without moments, the electronic permittivity was typically 2% from the measured one, and at worst 35% too low."}, "notes": ["The indices and the reflectance, at normal incidence, hold well below the gap and above the vibrations, and the polarisability is by Clausius and Mossotti's relation. A single permittivity is a mean over directions, and the single index and the reflectance follow from the mean electronic permittivity. The principal indices are listed lowest first, and the birefringence is their spread.", "Tensors have x along a and y in the plane of a and b, and a Born tensor is that of the atom at its site's listed position, with a row for each direction of the field. An element's sites are numbered in the structure's order.", "The structure's stability wasn't tested in HSE06.", "The remaining notes are on the crystal's structure and ground state.", "The gap in r²SCAN+rVV10 is typically 20 to 30% too narrow, by our tests."], "caution": "Some of these results are doubtful; see the notes after them.", "values": {"electronic_permittivity": 5.66, "refractive_index": 2.38, "principal_refractive_indices": [2.33, 2.401, 2.406], "birefringence": 0.076, "reflectance_below_the_gap": 0.167, "electronic_polarisability_Å3_per_formula_unit": 28.4, "electronic_permittivity_tensor": [[5.79, 0, 0], [0, 5.43, 0], [0, 0, 5.77]], "born_charges_e": [{"site": "Ca", "mean": 2.62, "tensor": [[2.75, 0, 0], [0, 2.33, 0.63], [0, 0.62, 2.78]]}, {"site": "Y1", "mean": 3.78, "tensor": [[3.16, 0, 0], [0, 4.12, -1.29], [0, -1.19, 4.07]]}, {"site": "Y2", "mean": 3.15, "tensor": [[4.14, 0, -0.63], [0, 2.38, 0], [-0.78, 0, 2.91]]}, {"site": "Se1", "mean": -2.38, "tensor": [[-2.37, 0, 0], [0, -1.64, 0.29], [0, 0.27, -3.14]]}, {"site": "Se2", "mean": -2.39, "tensor": [[-2.66, 0, 0.21], [0, -2.78, 0], [0.22, 0, -1.74]]}]}, "structure": {"cell": {"a": 8.254, "b": 8.269, "c": 11.444}, "sites": [["Ca", "4a", 0, 0, 0], ["Y", "4b", 0, 0, 0.5], ["Y", "4c", 0.25, 0.25, 0.25], ["Se", "8h", 0, 0.0113, 0.2534], ["Se", "8i", 0.2434, 0.25, 0.5011]], "relaxed_in": "r²SCAN+rVV10", "starting_structure": "a calculated one from the Alexandria database"}, "ground_state": {"method": "r²SCAN+rVV10", "program": "dft", "energy_above_hull_meV_per_atom": 18, "magnetic_order": "none"}, "notes_on_the_results": {"notes": ["Where the gap without exact exchange is narrow or closed, as it is here, HSE06's electronic permittivity can be far off.", "The remaining notes are on the crystal's structure and ground state.", "The crystal lies 18 meV per atom above another structure of this formula, one built by analogy with a form of CaY₂S₄, in space group Pnma."]}, "run_times": {"this_property": ["HSE06 single point (14 atoms, 3×3×3 k-mesh): 37 s on 16 vCPUs (Intel Xeon).", "HSE06 DFPT permittivity and Born charges with their ground state (14 atoms, 3×3×3 k-mesh, further k-points of its own for the field's response): 2.8 min on 32 vCPUs (AMD EPYC).", "Together these used 1.7 vCPU-hours."]}}